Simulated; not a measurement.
{"series": "H that takes the H off one passivated site (at H164, a dangling bond on Si, backed by three C) in a stack of SiO₂ on 4H-SiC(11-20), by that H", "what_changes": "that H", "about": "These values are gathered from the members' own records, and the series may have further members that aren't given here. A pair of members is compared in the methods that have both. The methods disagree on it if two put it in opposite orders, each by more than any stated margin, and it's otherwise too close to tell if one is within that margin. Signs are counted likewise. A percentage is null where the mean size is within the margin. Agreement between methods doesn't show that they're right.", "quantities": [{"quantity": "the barrier from the start, in eV", "methods_and_checks": ["Plane-wave PAW DFT, with waves that fade out about a cutoff of 510 eV and end at 561, the one k-point (¼, ¼, ¼) and 0.01 eV of Gaussian smearing. A learned potential proposed each route, and r²SCAN and HSE06 each relaxed its ends and its elastic band, unless a member's note says otherwise. The other hybrids are single points on HSE06's path, and the other functionals on r²SCAN's. Each member has its own lowest route, so the partner atoms can differ, as well as what the series changes. A route has a start and an end. Each is this route's own local minimum, with the reactants or the products side by side, and their lowest form can lie well under it. A site alone was relaxed once from the clean stack's structure, with no search for lower forms. Against 10 measured activation energies of H₂'s reaction with dangling bonds and of the H's loss, with zero-point terms, HSE06 was 0.35 eV off on average (16% of their size). That missed our marks, but beat predicting no change between like cases. The others' mean misses were: HISS 0.36 eV (17%), r²SCAN 0.39 eV (18%). At the Si and Ge of a channel, its barriers counted from H₂ in the gas were on average 0.33 eV too low (21%), and its energies to free an H atom 0.48 eV too high (18%). Some of the measured barriers count from H₂ dissolved in the oxide, which could move that first error by 0.1 eV (6%) either way. Those are all in Si, SiGe, SiC or SiO₂, and no other material's, passivant's or step's energy was checked. "], "members": [{"member": "H in a bond of the channel, with the charge +1", "note": "The step is Si–H + H in a bond of the channel → bare Si + H₂, in a cell of charge +1. In HSE06 and r²SCAN the program warned that an end may lie above its minimum, which would make the barrier from it too low. In HSE06 and r²SCAN the top still has the end's bonds unstretched. They change between other images, where a top of their own wasn't climbed, and could be higher. In HSE06 the path passes a well of at least 0.66 eV, so it is more than one step, and only one of its tops was climbed. In HSE06 the path dips at least 0.59 eV under its start on that side of the top, so the barrier from that dip is higher. In r²SCAN the path passes a well of at least 0.70 eV, so it is more than one step, and only one of its tops was climbed. In r²SCAN the path dips at least 0.62 eV under its start on that side of the top, so the barrier from that dip is higher.", "HSE06": 0.87, "HISS": 0.92, "r²SCAN": 0.78}, {"member": "a proton on an anion", "note": "The step is Si–H + H on an anion → bare Si + H₂, in a cell of charge +1. In HSE06 and r²SCAN the end's H₂ is stretched, so it is bound to the site and not free.", "HSE06": 1.02, "HISS": 1.14, "r²SCAN": 0.95}], "agreement": {"margin": 0.05, "all methods": {"on_each_member's_sign": {"agree": 2, "disagree": 0}, "on_each_pair's_order": {"agree": 1, "disagree": 0}}, "HISS against HSE06": {"on_each_member's_sign": {"agree": 2, "disagree": 0}, "on_each_pair's_order": {"agree": 1, "disagree": 0}, "mean_difference": 0.085, "mean_absolute_difference_as_percent_of_the_mean_size": 9.0, "mean_absolute_difference_in_changes_between_members_as_percent_of_their_mean_size": 46.7}, "r²SCAN against HSE06": {"on_each_member's_sign": {"agree": 2, "disagree": 0}, "on_each_pair's_order": {"agree": 1, "disagree": 0}, "mean_difference": -0.08, "mean_absolute_difference_as_percent_of_the_mean_size": 8.5, "mean_absolute_difference_in_changes_between_members_as_percent_of_their_mean_size": 13.3}}}, {"quantity": "the reverse barrier, in eV", "methods_and_checks": ["Plane-wave PAW DFT, with waves that fade out about a cutoff of 510 eV and end at 561, the one k-point (¼, ¼, ¼) and 0.01 eV of Gaussian smearing. A learned potential proposed each route, and r²SCAN and HSE06 each relaxed its ends and its elastic band, unless a member's note says otherwise. The other hybrids are single points on HSE06's path, and the other functionals on r²SCAN's. Each member has its own lowest route, so the partner atoms can differ, as well as what the series changes. A route has a start and an end. Each is this route's own local minimum, with the reactants or the products side by side, and their lowest form can lie well under it. A site alone was relaxed once from the clean stack's structure, with no search for lower forms. Against 10 measured activation energies of H₂'s reaction with dangling bonds and of the H's loss, with zero-point terms, HSE06 was 0.35 eV off on average (16% of their size). That missed our marks, but beat predicting no change between like cases. The others' mean misses were: HISS 0.36 eV (17%), r²SCAN 0.39 eV (18%). At the Si and Ge of a channel, its barriers counted from H₂ in the gas were on average 0.33 eV too low (21%), and its energies to free an H atom 0.48 eV too high (18%). Some of the measured barriers count from H₂ dissolved in the oxide, which could move that first error by 0.1 eV (6%) either way. Those are all in Si, SiGe, SiC or SiO₂, and no other material's, passivant's or step's energy was checked. "], "members": [{"member": "H in a bond of the channel, with the charge +1", "note": "The step is Si–H + H in a bond of the channel → bare Si + H₂, in a cell of charge +1. In HSE06 and r²SCAN the program warned that an end may lie above its minimum, which would make the barrier from it too low. In HSE06 and r²SCAN the top still has the end's bonds unstretched. They change between other images, where a top of their own wasn't climbed, and could be higher. In HSE06 the path passes a well of at least 0.66 eV, so it is more than one step, and only one of its tops was climbed. In HSE06 the path dips at least 0.59 eV under its start on that side of the top, so the barrier from that dip is higher. In r²SCAN the path passes a well of at least 0.70 eV, so it is more than one step, and only one of its tops was climbed. In r²SCAN the path dips at least 0.62 eV under its start on that side of the top, so the barrier from that dip is higher.", "HSE06": 1.16, "HISS": 1.21, "r²SCAN": 1.18}, {"member": "a proton on an anion", "note": "The step is Si–H + H on an anion → bare Si + H₂, in a cell of charge +1. In HSE06 and r²SCAN the end's H₂ is stretched, so it is bound to the site and not free.", "HSE06": 0.14, "HISS": 0.19, "r²SCAN": 0.14}], "agreement": {"margin": 0.05, "all methods": {"on_each_member's_sign": {"agree": 2, "disagree": 0}, "on_each_pair's_order": {"agree": 1, "disagree": 0}}, "HISS against HSE06": {"on_each_member's_sign": {"agree": 2, "disagree": 0}, "on_each_pair's_order": {"agree": 1, "disagree": 0}, "mean_difference": 0.05, "mean_absolute_difference_as_percent_of_the_mean_size": 7.7, "mean_absolute_difference_in_changes_between_members_as_percent_of_their_mean_size": 0.0}, "r²SCAN against HSE06": {"on_each_member's_sign": {"agree": 2, "disagree": 0}, "on_each_pair's_order": {"agree": 1, "disagree": 0}, "mean_difference": 0.01, "mean_absolute_difference_as_percent_of_the_mean_size": 1.5, "mean_absolute_difference_in_changes_between_members_as_percent_of_their_mean_size": 2.0}}}, {"quantity": "the reaction energy, in eV", "methods_and_checks": ["Plane-wave PAW DFT, with waves that fade out about a cutoff of 510 eV and end at 561, the one k-point (¼, ¼, ¼) and 0.01 eV of Gaussian smearing. A learned potential proposed each route, and r²SCAN and HSE06 each relaxed its ends and its elastic band, unless a member's note says otherwise. The other hybrids are single points on HSE06's path, and the other functionals on r²SCAN's. Each member has its own lowest route, so the partner atoms can differ, as well as what the series changes. A route has a start and an end. Each is this route's own local minimum, with the reactants or the products side by side, and their lowest form can lie well under it. A site alone was relaxed once from the clean stack's structure, with no search for lower forms. Against 10 measured activation energies of H₂'s reaction with dangling bonds and of the H's loss, with zero-point terms, HSE06 was 0.35 eV off on average (16% of their size). That missed our marks, but beat predicting no change between like cases. The others' mean misses were: HISS 0.36 eV (17%), r²SCAN 0.39 eV (18%). At the Si and Ge of a channel, its barriers counted from H₂ in the gas were on average 0.33 eV too low (21%), and its energies to free an H atom 0.48 eV too high (18%). Some of the measured barriers count from H₂ dissolved in the oxide, which could move that first error by 0.1 eV (6%) either way. Those are all in Si, SiGe, SiC or SiO₂, and no other material's, passivant's or step's energy was checked. "], "members": [{"member": "H in a bond of the channel, with the charge +1", "note": "The step is Si–H + H in a bond of the channel → bare Si + H₂, in a cell of charge +1. In HSE06 and r²SCAN the program warned that an end may lie above its minimum, which would make the barrier from it too low. In HSE06 and r²SCAN the top still has the end's bonds unstretched. They change between other images, where a top of their own wasn't climbed, and could be higher. In HSE06 the path passes a well of at least 0.66 eV, so it is more than one step, and only one of its tops was climbed. In HSE06 the path dips at least 0.59 eV under its start on that side of the top, so the barrier from that dip is higher. In r²SCAN the path passes a well of at least 0.70 eV, so it is more than one step, and only one of its tops was climbed. In r²SCAN the path dips at least 0.62 eV under its start on that side of the top, so the barrier from that dip is higher.", "HSE06": -0.3, "HISS": -0.29, "r²SCAN": -0.4}, {"member": "a proton on an anion", "note": "The step is Si–H + H on an anion → bare Si + H₂, in a cell of charge +1. In HSE06 and r²SCAN the end's H₂ is stretched, so it is bound to the site and not free.", "HSE06": 0.88, "HISS": 0.96, "r²SCAN": 0.81}], "agreement": {"margin": 0.05, "all methods": {"on_each_member's_sign": {"agree": 2, "disagree": 0}, "on_each_pair's_order": {"agree": 1, "disagree": 0}}, "HISS against HSE06": {"on_each_member's_sign": {"agree": 2, "disagree": 0}, "on_each_pair's_order": {"agree": 1, "disagree": 0}, "mean_difference": 0.045, "mean_absolute_difference_as_percent_of_the_mean_size": 7.6, "mean_absolute_difference_in_changes_between_members_as_percent_of_their_mean_size": 5.9}, "r²SCAN against HSE06": {"on_each_member's_sign": {"agree": 2, "disagree": 0}, "on_each_pair's_order": {"agree": 1, "disagree": 0}, "mean_difference": -0.085, "mean_absolute_difference_as_percent_of_the_mean_size": 14.4, "mean_absolute_difference_in_changes_between_members_as_percent_of_their_mean_size": 2.5}}}]}